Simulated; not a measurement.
{"formula": "Sc3AuAl3Si2", "space_group": "P-62m", "property": "orbital make-up of the electronic states", "method": {"name": "r²SCAN, with Löwdin's projections of the states", "program": "our DFT code", "known_error": "In our tests on 61 crystals, our DFT code and VASP agreed within 0.05 eV on a centre and 1 point on a share nine times in ten, but another choice of orbitals often changes a share by 10 to 60% of itself, and typically moves a centre by 0.1 eV, or by 0.3 for an early metal's d and 0.7 for a metal's p."}, "notes": ["Our DFT code projects the states on free atoms' orbitals, made orthogonal by Löwdin's method, and our own script averages over energy, so counts and shares are approximate.", "A shell's centre is the mean energy of the middle 80% of its filled states, over all its element's atoms, and its marks are the means around their 10% and 90% points. Its count includes its share of the bonds, so a formally empty shell has one too.", "Energies are from the Fermi level, and states are counted down to −12 eV, or −17 for Sc 3d, Al 3p and Si 3p. A shell may have gaps between its marks, so its centre is a mean and needn't be a level. Weight in a distant band can pull a mark far out, and the centre too.", "Densities of states are of both spins, and are converged to about 5%, except beside narrow peaks and in dips. Those at the Fermi level are averaged over about 0.1 eV, so beside a steep edge they take in its tail.", "The rest of the states lies in shells that aren't named, such as most elements' outer s, or in no orbital, as between the atoms. Most metals' empty p shells aren't projected on, so their neighbours' counts and shares take in part of that weight.", "The d shell of Sc is wide enough to take in part of the neighbours' states, so its weight in the filled states and at the Fermi level can be too high.", "These states are calculated without spin–orbit coupling, which would split Au 5d."], "values": {"filled_shells": {"Sc 3d": {"electrons_per_atom": 2.0, "centre_eV": -2.37, "lower_mark_eV": -6.7, "upper_mark_eV": -0.3}, "Au 5d": {"electrons_per_atom": 9.5, "centre_eV": -6.71, "lower_mark_eV": -7.5, "upper_mark_eV": -5.3}, "Al 3p": {"electrons_per_atom": 2.4, "centre_eV": -4.35, "lower_mark_eV": -9.1, "upper_mark_eV": -1.2}, "Si 3p": {"electrons_per_atom": 3.2, "centre_eV": -3.6, "lower_mark_eV": -6.4, "upper_mark_eV": -1.8}}, "states_at_the_fermi_level_per_eV_per_atom": 0.55, "mean_states_per_eV_per_atom_in_ranges_from_the_fermi_level": {"−1.5 to 0 eV": 0.27, "−0.3 to 0 eV": 0.4, "0 to 0.3 eV": 0.6, "0 to 1.5 eV": 0.68}, "shares_at_the_fermi_level_percent": {"Sc 3d": 57, "Al 3p": 16, "Si 3p": 8, "Au 5d": 3, "the rest": 15}, "states_at_the_fermi_level_per_eV_per_atom_of_its_element": {"Sc 3d": 0.95, "Au 5d": 0.17, "Al 3p": 0.27, "Si 3p": 0.21}}, "structure": {"cell": {"a": 6.674, "c": 4.065}, "sites": [["Sc", "3f", 0.4205, 0, 0], ["Au", "1a", 0, 0, 0], ["Al", "3g", 0.7518, 0, 0.5], ["Si", "2d", "1/3", "2/3", 0.5]], "relaxed_in": "r²SCAN", "starting_structure": "a calculated one from the Alexandria database"}, "ground_state": {"method": "r²SCAN", "program": "our DFT code", "energy_above_hull_meV_per_atom": 0, "magnetic_order": "none"}, "notes_on_the_results": {"notes": ["Within 1.5 eV of the Fermi level the density of states, per eV and atom and averaged over about 0.1 eV, is highest (0.87) at +0.50 eV. Within 1.5 eV of the Fermi level it is lowest (0.095) at −1.10 eV."]}, "run_times": {"this_property": ["Our DFT code, r²SCAN single point with density of states (9 atoms, 324 k-points, 2,304-point k-mesh for the density of states): 14 s on 16 vCPUs (AMD EPYC)."]}}